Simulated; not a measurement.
{"formula": "CuInTe2", "space_group": "I-42d", "property": "relaxed structure and ground state", "method": {"name": "revPBE+D3", "program": "dft", "in_general": "The crystal is relaxed with density functional theory in a plane-wave PAW code, using revPBE+D3, with spin. That is revPBE, a GGA functional, with the D3(BJ) correction for dispersion forces. DFT starts from a learned potential's guess (PET-MAD or PET-OMat) where that lies near the starting structure, and from the starting structure too where the guess goes far. A few collinear magnetic orders are tried wherever a moment survives, and the relaxation keeps the starting symmetry unless such an order lowers it. All this is at 0 K, for perfectly ordered crystals, without zero-point energy, spin–orbit coupling or a Hubbard U.", "caveats": ["Spin–orbit coupling, which is left out, may narrow or close this gap. In our tests on 257 tellurides, pooled over methods from PBE and r²SCAN to hybrids and G₀W₀, it took 0.2 eV off the gap in the median, and up to 0.6."]}, "structure": {"cell": {"a": 6.173, "c": 12.369}, "sites": [["Cu", "4a", 0, 0, 0], ["In", "4b", 0, 0, 0.5], ["Te", "8d", 0.2144, 0.25, 0.125]], "relaxed_in": "revPBE+D3", "starting_structure": "a measured one from the Crystallography Open Database", "before_relaxation": {"space_group": "I-42d", "cell": {"a": 6.167, "c": 12.34}, "sites": [["Cu", "4a", 0, 0, 0], ["In", "4b", 0, 0, 0.5], ["Te", "8d", 0.225, 0.25, 0.125]]}}, "values": {"volume_Å3_per_atom": 29.46, "density_g_per_cm3": 6.11, "formation_energy_eV_per_atom": -0.113, "band_gap_eV": 0.21, "least_direct_gap_eV": 0.21, "magnetic_order": "none"}, "measured": ["Measured at an unlisted temperature: a = 6.167 Å and c = 12.340 Å (Hahn et al., Zeitschrift für anorganische und allgemeine Chemie 271, 153, 1953; COD 1542207). The relaxed volume is 0.4% larger. In the measured cell, the relaxed fractional coordinates put every atom within 0.07 Å of its measured place."], "notes_on_the_results": {"notes": ["Relaxed CuInTe₂: space group I-42d, 8 atoms in the primitive cell, 29.46 Å³ per atom, 6.11 g/cm³", "Neighbours: Cu has 4 Te at 2.55 Å [CuTe₄ tetrahedron]. In has 4 Te at 2.81 Å [InTe₄ tetrahedron]. Te has 2 Cu at 2.55 Å and 2 In at 2.81 Å.", "Formation energy: −0.113 eV per atom, from fcc Cu (space group Fm-3m), fcc In (space group Fm-3m, not its usual form) and trigonal Te (space group P3_121).", "Magnetism: no moments survive from a start with parallel spins.", "Band gap (revPBE+D3): 0.21 eV, direct, at Γ. Spin–orbit coupling, which is left out, may narrow or close this gap. In our tests on 257 tellurides, pooled over methods from PBE and r²SCAN to hybrids and G₀W₀, it took 0.2 eV off the gap in the median, and up to 0.6."]}, "run_times": {"this_calculation": ["revPBE+D3 single point, 5 runs (8 atoms): from 4 s (75 k-points, light settings) to 12 s (36 k-points, spin-polarised) on 4 vCPUs (Intel Xeon), summing to 44 s.", "revPBE+D3 relaxation (8 atoms, 75 k-points, 5 steps): 35 s on 4 vCPUs (Intel Xeon).", "revPBE+D3 single point with band energies, 3 runs (8 atoms, 5×5×5 k-mesh): from 9 s (bands at 3 k-points) to 25 s (bands at 61 k-points) on 4 vCPUs (Intel Xeon), summing to 43 s.", "s-dftd3, D3 dispersion energies at several volumes (8 atoms): 1 s on 4 vCPUs (AMD EPYC).", "Together these used 8.2 vCPU-minutes."]}}